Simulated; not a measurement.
{"formula": "AgNiSe2", "space_group": "R-3m", "property": "relaxed structure and formation energy", "method": {"name": "r²SCAN", "program": "dft", "known_error": "On magnetic metals in our tests, it missed measured formation enthalpies by 0.08 eV per atom and volumes by 2% on average. Its competing phases and elements may have used any of our builds. Put on one zero, their energies agreed within 0.13 meV per atom in nine of ten, but about one magnetic run in fifty ended in another state."}, "notes": ["A learned potential took the relaxation's first steps, and DFT finished it. No distortion of lower symmetry was looked for, except any that an order of spins or orbitals brings, so the crystal may be unstable against one.", "The hull is built from a list of measured and predicted phases of these elements, in the same method. Most of those were relaxed by a learned potential and then loosely by DFT, which in a few left the potential's cell as it was.", "In our tests the cohesive energies of 22 transition metals missed by 0.4 eV per atom on average, and a compound carries its elements' errors in proportion.", "The states at the Fermi level are averaged over about 0.1 eV.", "The formation energy is relative to fcc Ag, ferromagnetic fcc Ni and trigonal Se.", "Without a U, r²SCAN can turn an insulating sulfide or selenide with moments into a metal, as r²SCAN did GaV₄S₈ in our tests, though most such metals had no gap in HSE06 either.", "r²SCAN can give a metal moments that are too large, or that the real one lacks, and can choose the wrong order."], "caution": "Some of these results are doubtful; see the notes after them.", "structure": {"cell": {"a": 3.566, "c": 22.641}, "sites": [["Ag", "3a", 0, 0, 0], ["Ni", "3b", 0, 0, 0.5], ["Se", "6c", 0, 0, 0.11]], "relaxed_in": "r²SCAN", "before_relaxation": {"source": "a calculated one from the Alexandria database", "space_group": "R-3m", "cell": {"a": 3.579, "c": 22.741}, "sites": [["Ag", "3a", 0, 0, 0], ["Ni", "3b", 0, 0, 0.5], ["Se", "6c", 0, 0, 0.1116]]}}, "values": {"formation_energy_eV_per_atom": -0.211, "energy_above_hull_meV_per_atom": 61, "cohesive_energy_eV_per_atom": 3.36, "band_gap_eV": 0.0, "states_at_fermi_level_per_eV_per_atom": 0.42, "unenhanced_sommerfeld_coefficient_mJ_per_K2_per_mol_of_atoms": 1.0, "density_g_per_cm3": 6.48, "volume_Å3_per_atom": 20.77, "magnetic_order": "antiferromagnetic", "kind_of_order_is_decided_in_this_method": true, "net_moment_μB_per_formula_unit": 0.0, "dimensions_of_bonding": 3, "is_polar": false, "nearest_neighbours_Å": {"Ni–Se": 2.43, "Ag–Se": 2.49}, "neighbours": {"Ag": "2 Se at 2.49 Å (180° apart)", "Ni": "6 Se at 2.43 Å [NiSe₆ octahedron, angles 85 to 95°]", "Se": "3 Ni at 2.43 Å and 1 Ag at 2.49 Å"}, "shortest_distances_of_other_pairs_Å": {"Ag–Ag": 3.57, "Ni–Ni": 3.57}, "lowest_mixture_of_other_formulas": [{"formula": "Ni3Se4", "space_group": "Fd-3m", "share_of_atoms": 0.438, "formation_energy_eV_per_atom": -0.368, "structure_is_from": "the Materials Project"}, {"formula": "Ag2Se", "space_group": "P2_12_12_1", "share_of_atoms": 0.375, "formation_energy_eV_per_atom": -0.132, "structure_is_from": "the Materials Project"}, {"formula": "NiSe2", "space_group": "Pa-3", "share_of_atoms": 0.188, "formation_energy_eV_per_atom": -0.325, "structure_is_from": "the Materials Project"}], "energy_above_that_mixture_meV_per_atom": 61}, "notes_on_the_results": {"notes": ["Through its 6 Se, Ni shares edges with 6 Ni. That count leaves out Ag.", "Another structure of this formula, one from the Materials Project in space group R3m, lies 5 meV per atom above the crystal, which counts as a tie, and its volume is about 5% smaller.", "The Ni ions lie on a symmetry axis and, by a rough count from the net moment, may have their d level partly filled, and no run started from a Jahn–Teller distortion that alternates from ion to ion. So r²SCAN could have missed a gap that needs such a distortion, or an order of the orbitals or charges."]}, "run_times": {"relaxation_and_ground_state": ["The learned potential PET-OMat, first guess at the structure, which DFT may not use (4 atoms): 9 s on 4 vCPUs (AMD EPYC).", "r²SCAN single point, 7 runs: from 8 s (4 atoms, 121 k-points, spin-polarised) to 32 s (8 atoms, 289 k-points, spin-polarised, light settings) on 4 vCPUs (Intel Xeon), summing to 2.2 min.", "r²SCAN single point, 5 runs (spin-polarised): from 19 s (8 atoms, 392 k-points, light settings) to 72 s (16 atoms, 400 k-points, light settings) on 16 vCPUs (Intel Xeon), summing to 3.4 min.", "r²SCAN relaxation (4 atoms, 512 k-points, spin-polarised, 6 steps): 27 s on 4 vCPUs (Intel Xeon).", "r²SCAN relaxation, 2 runs (4 atoms, spin-polarised, 5 steps): 22 s (2,700 k-points) and 44 s (3,136 k-points) on 16 vCPUs (Intel Xeon).", "r²SCAN single point with band energies (8 atoms, 1,568 k-points, bands at 160 k-points, spin-polarised): 56 s on 16 vCPUs (Intel Xeon).", "Together these used 98 vCPU-minutes."]}}